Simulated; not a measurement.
{"formula": "Au8Al2Ge", "space_group": "C2/m", "property": "optical response and colour of a metal", "method": {"name": "r²SCAN", "program": "dft", "known_error": "In our tests on 21 metals, its reflectance near 633 nm missed the measured one by 4 percentage points in the median, but by 19 to 28 in copper, TiN and AuAl₂, and in an earlier test by 38 in VN."}, "notes": ["The spectrum is that of independent particles, without local fields or spin–orbit coupling. The free electrons' damping isn't calculated, but taken as 0.1 eV. The transitions between bands are smeared by 0.1 eV, and their lifetimes, which would smooth peaks and dips, are left out.", "A reflectance is a flat surface's at normal incidence, and the colour is that of its mirror reflection in daylight. They and ε are means over polarisations. The film is free-standing and has that mean ε, and the sunlight is AM1.5G. The sphere is far smaller than the wavelength, and a value for a range is a mean over photon energy.", "r²SCAN puts the filled d bands of Au too high, so any transitions from them begin too low, in a true metal by some tenths of an eV.", "The lowest plasmon is taken as the first energy at which ε₁ rises through zero with an ε₂ under 2, or under 5 if that zero is sharp."], "structure": {"cell": {"a": 14.933, "b": 3.996, "c": 6.577, "beta": 104.16}, "sites": [["Au", "4i", 0.0989, 0, 0.4792], ["Au", "4i", 0.1733, 0, 0.9439], ["Au", "4i", 0.3275, 0, 0.7347], ["Au", "4i", 0.4658, 0, 0.2552], ["Al", "4i", 0.2937, 0, 0.3224], ["Ge", "2a", 0, 0, 0]], "relaxed_in": "r²SCAN", "starting_structure": "a calculated one from the Alexandria database"}, "values": {"unscreened_plasma_energy_of_free_electrons_eV": 5.36, "least_unscreened_plasma_energy_over_polarisations_eV": 5.01, "polarisation_of_plasmon_and_onset": "in the direction in which the crystal conducts best", "lowest_plasmon_eV": null, "interband_onset_eV": null, "reflectance_percent": {"450 nm": 70, "550 nm": 74, "633 nm": 76, "650 nm": 76}, "permittivity_at_633_nm": {"ε1": -21, "ε2": 21}, "interband_ε2": {"0.5 eV": 107, "0.75 eV": 97, "1 eV": 69, "1.25 eV": 49, "1.5 eV": 35, "2 eV": 20, "3 eV": 8.2, "5 eV": 5.1}, "plasmonic_quality_−ε1/ε2_at_633_nm": 0.98, "colour_CIELAB": {"L*": 89, "a*": 1, "b*": 4, "C*": 4}, "sunlight_absorbed_by_an_opaque_piece_percent": 25, "daylight_through_a_10_nm_film_percent": 21, "width_of_hyperbolic_range_eV": 0.0, "absorption_of_a_small_sphere_in_water_um2_per_um3": {"400 to 700 nm": 15, "700 to 1350 nm": 2.5}, "mean_interband_ε2_from_800_to_2500_nm": 70}, "ground_state": {"method": "r²SCAN", "program": "dft", "energy_above_hull_meV_per_atom": 70, "magnetic_order": "none"}, "notes_on_the_results": {"notes": ["The free electrons' plasma energy is 5.36 eV (5.8 along b, 5.3 at 34° from a and 5.0 at 20° from c). The plasmon is given for light polarised in the direction in which the crystal conducts best. That polarisation's ε₁ first rises through zero at 11.60 eV, but with an ε₂ of 2.2 that is too damped to count as a plasmon. With such a loss a zero counts only if its width is under a fifth of its energy, and this one's width is more than that energy. That polarisation has no plasmon up to 21 eV.", "For light polarised in the direction in which the crystal conducts best, the ε₂ of the transitions between bands is already over 1 at 0.3 eV, the lowest energy that is looked at, so no onset is given.", "At 633 nm, depending on the polarisation, the reflectance runs from 72 to 78%, a contrast of 6 points.", "The absorption of a small sphere of it in water has no strong, clear peak between 0.5 and 5 eV, but rises to 89 μm² per μm³ by 5 eV. The sphere's plasmon needs ε₁ near −3.5 and a small ε₂.", "From 6.51 eV to 7.09 eV, ε₁ is negative for one polarisation and positive for another. But to count as hyperbolic it has to be larger in size than ε₂ in both, and no such range is 0.05 eV wide. Within that stretch it comes nearest at 6.72 eV, where ε is −0.40 + 4.5i at 37° from c and 0.07 + 4.3i at 51° from a."]}, "run_times": {"this_property": ["r²SCAN single point with independent-particle optics (11 atoms, 336 k-points, 145 bands, k·p interpolation between the k-points): 46 s on 16 vCPUs (AMD EPYC)."]}}